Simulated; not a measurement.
{"formula": "SrIn3", "space_group": "Cmcm", "property": "optical response and colour of a metal", "method": {"name": "r²SCAN", "program": "dft", "known_error": "In our tests on 21 metals, its reflectance near 633 nm missed the measured one by 4 percentage points in the median, but by 19 to 28 in copper, TiN and AuAl₂, and in an earlier test by 38 in VN."}, "notes": ["The spectrum is that of independent particles, without local fields or spin–orbit coupling. The free electrons' damping isn't calculated, but taken as 0.1 eV. The transitions between bands are smeared by 0.1 eV, and their lifetimes, which would smooth peaks and dips, are left out.", "A reflectance is a flat surface's at normal incidence, and the colour is that of its mirror reflection in daylight. They and ε are means over polarisations. The film is free-standing and has that mean ε, and the sunlight is AM1.5G. The sphere is far smaller than the wavelength, and a value for a range is a mean over photon energy.", "The lowest plasmon is taken as the first energy at which ε₁ rises through zero with an ε₂ under 2, or under 5 if that zero is sharp. The strongest peak of energy loss can lie far higher. Over 8 eV ε₁ often grazes zero, so the plasmon can be many eV wide, and another zero could have counted. Its energy hasn't been tested against measurement."], "caution": "The crystal's structure or ground state is in some doubt; see the notes after the results.", "structure": {"cell": {"a": 4.871, "b": 12.247, "c": 7.764}, "sites": [["Sr", "4c", 0, 0.0828, 0.25], ["In", "4c", 0, 0.7942, 0.25], ["In", "8f", 0, 0.3792, 0.0507]], "relaxed_in": "r²SCAN", "starting_structure": "a calculated one from the Alexandria database"}, "values": {"unscreened_plasma_energy_of_free_electrons_eV": 4.2, "least_unscreened_plasma_energy_over_polarisations_eV": 3.74, "polarisation_of_plasmon_and_onset": "along b", "lowest_plasmon_eV": 11.04, "interband_onset_eV": null, "reflectance_percent": {"450 nm": 69, "550 nm": 66, "633 nm": 65, "650 nm": 65}, "permittivity_at_633_nm": {"ε1": -6.2, "ε2": 32}, "interband_ε2": {"0.5 eV": 55, "0.75 eV": 53, "1 eV": 46, "1.25 eV": 33, "1.5 eV": 27, "2 eV": 31, "3 eV": 12, "5 eV": 3.0}, "plasmonic_quality_−ε1/ε2_at_633_nm": 0.19, "colour_CIELAB": {"L*": 85, "a*": 0, "b*": -2, "C*": 2}, "sunlight_absorbed_by_an_opaque_piece_percent": 34, "daylight_through_a_10_nm_film_percent": 15, "width_of_hyperbolic_range_eV": 0.0, "absorption_of_a_small_sphere_in_water_um2_per_um3": {"400 to 700 nm": 11, "700 to 1350 nm": 4.2}, "mean_interband_ε2_from_800_to_2500_nm": 42}, "ground_state": {"method": "r²SCAN", "program": "dft", "energy_above_hull_meV_per_atom": 47, "magnetic_order": "none"}, "notes_on_the_results": {"notes": ["The free electrons' plasma energy is 4.20 eV (3.7 along a, 4.4 along b and 4.4 along c). The plasmon is given for light polarised along b, where the crystal conducts best. With the transitions between bands, the lowest plasmon lies at 11.04 eV, where that polarisation's ε₁ rises through zero and ε₂, with the free electrons' part, is 0.21.", "For light polarised along b, the ε₂ of the transitions between bands is already over 1 at 0.3 eV, the lowest energy that is looked at, so no onset is given. A clear window, in which it stays under 1 just above the plasmon, is looked for only where the plasmon lies under 5 eV.", "At 633 nm, by axis, ε is 0.83 + 36i along a, −9.7 + 24i along b and −9.8 + 37i along c. Depending on the polarisation, it reflects 62% along a, 65% along b and 68% along c, a contrast of 5 points by the unrounded values.", "The absorption of a small sphere of it in water has no strong, clear peak between 0.5 and 5 eV, but rises to 158 μm² per μm³ by 5 eV. The sphere's plasmon needs ε₁ near −3.5 and a small ε₂.", "From 1.22 eV to 1.97 eV, ε₁ is negative for one polarisation and positive for another. But to count as hyperbolic it has to be larger in size than ε₂ in both, and no such range is 0.05 eV wide. Within that stretch it comes nearest at 1.77 eV, where ε is 10 + 34i along a, −7.8 + 28i along b and −3.0 + 37i along c.", "The remaining notes are on the crystal's structure and ground state.", "Another structure of this formula, one from Alexandria in space group Cmcm too but with its atoms arranged differently, lies 8 meV per atom below the crystal."]}, "run_times": {"this_property": ["r²SCAN single point with independent-particle optics (8 atoms, 300 k-points, 124 bands, k·p interpolation between the k-points): 3.4 min on 4 vCPUs (Intel Xeon)."]}}